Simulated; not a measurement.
{"formula": "Mg2HgZnS4", "space_group": "I-42m", "property": "point defect", "of": {"defect": "La on Hg's site"}, "method": {"name": "r²SCAN supercell at one k-point, searched from several starting structures in PBEsol, corrected for its size, and set against HSE06's band edges", "program": "VASP 6.6.1, with our DFT code for the band edges and the permittivity, and pydefect 0.10.1 for the correction"}, "notes": ["Charges from +1 to −1 were calculated, in a supercell of 48 atoms whose images lie 10.6 Å apart. There, at one mean-value k-point, away from Γ, VASP relaxed twelve defect structures with PBEsol, and then, with r²SCAN, the best at each charge that the defect held. A relaxation stops, often at its first step in the second functional, once it is predicted to gain under 4 meV more in the first or 8 meV in the second, and that gain is counted. One that runs out of steps may have up to 50 meV left. The size correction (after Kumagai and Oba) uses a static permittivity of 9.2 to 9.3 by axis.", "Where La has a partly filled d or f shell, its levels are less sure, since r²SCAN misplaces such a shell.", "The remaining notes are on the crystal's structure and ground state.", "The gap in r²SCAN is typically 20 to 30% too narrow, by our tests."], "caution": "Some of these results are doubtful; see the notes after them.", "structure": {"cell": {"a": 5.691, "c": 11.155}, "sites": [["Mg", "4d", 0, 0.5, 0.25], ["Hg", "2a", 0, 0, 0], ["Zn", "2b", 0, 0, 0.5], ["S", "8i", 0.2326, 0.2326, 0.374]], "relaxed_in": "r²SCAN", "starting_structure": "a calculated one from the Alexandria database"}, "values": {"host_band_gap_eV": 2.79, "stable_charges": [1, 0], "further_charges_may_be_stable": true, "transition_levels": [{"charges": "+1/0", "above_valence_band_eV": null, "below_conduction_band_eV": null}], "formation_energy_with_fermi_level_at_valence_band_top_eV": {"+1": -0.17, "0": null, "-1": 5.38}, "formation_energy_with_fermi_level_in_mid_gap_eV": 1.22, "growth_for_these_energies": {"favours_the_defect": "most", "chemical_potentials_from_elements_at_0_K_eV": {"La": -5.57, "Hg": 0.0}, "in_equilibrium_with": ["the phases into which the crystal would decompose, in its place", "elemental Hg", "solid HgS from the Materials Project", "solid La₂S₃ from the Materials Project"]}, "unpaired_electrons": {"+1": 0, "0": 1}}, "ground_state": {"method": "r²SCAN", "program": "our DFT code", "energy_above_hull_meV_per_atom": 29, "magnetic_order": "none"}, "notes_on_the_results": {"notes": ["Aligned by the mean electrostatic potential, HSE06's valence-band top lies 0.43 eV below r²SCAN's, and its conduction-band bottom 0.18 eV above r²SCAN's, whose gap is 2.18 eV with the supercell's settings. These values leave out spin–orbit coupling, which hardly changes the ground state's gap. Unless it is said below, a deep level stays put while those edges move, so its depth changes by that edge's shift.", "It isn't known whether the defect can turn negative.", "At a charge of +1, it has 4 S at 2.74 Å, where Hg had 4 S at 2.57 Å. At a charge of 0 the defect has the localised electron. 42% of its orbital is on one Hg, with 43% in all on four S nearby. The Hg's 4 bonds to S, of 2.58 Å, lengthen by between 0.17 and 0.35 Å. The Hg moves 0.22 Å relative to those neighbours.", "At a charge of −1 it or the atoms near it can rearrange, but the best such structure that was found misses being stable by 0.08 eV where it comes nearest: it has 5 S at 2.76 to 2.97 Å, where Hg had 4 S at 2.57 Å, and lies 0.4 Å off the site, and one S atom has moved 1.3 Å towards the defect's site.", "These energies put the crystal 29 meV per atom above its competing phases of other formulas, which is within the functional's error, so it is taken as level with them, which narrows the chemical potentials' range or fixes them.", "These further numbers aren't settled. The distortion that traps the electron costs 1.04 eV, so that its light would peak at 1.64 eV.", "At a charge of 0 the electron is loosely trapped. In our tests such ones came out up to 1.1 eV deeper than in HSE06, so that charge's energy and levels aren't settled.", "These numbers aren't settled, and are only for information. With the Fermi level at the valence-band top, the formation energy came out at 2.51 eV at a charge of 0. A localised carrier's energy is from an orbital of the distorted cell without it, and moves with its band edge from r²SCAN to HSE06. Counted from the valence-band top, the runs put the level (+1/0) at 2.68 eV.", "With the Fermi level less than 0.17 eV above the valence-band top its energy is below zero, so it would form until it had pushed the Fermi level back.", "Only the nearest neighbours are listed, so longer bonds may be left out. HSE06 often makes so wide a gap too narrow, by a few tenths of an eV or, in the widest, by over 2 eV, so levels may lie further from one edge or both than is given, and one just inside the true gap may be missed. The edges' error also passes into the formation energies of charged states, and of those with a shallow or localised carrier."], "on_the_method": {"known_error": "Twenty donors' levels were 0.15 eV from measured ones on average, but the seven deeper than 0.1 eV were 0.4 off and the worst 1.4; formation energies were 0.5 eV off for Schottky and Frenkel pairs, nearly all in halides, and a like calculation of neutral oxygen vacancies was 0.8 eV off."}}, "run_times": {"this_property": ["Our DFT code, r²SCAN single point (8 atoms, 75 k-points): 4 s on 4 vCPUs (AMD EPYC).", "Our DFT code, HSE06 single point (8 atoms, 75 k-points): 25 s on 16 vCPUs (AMD EPYC).", "Our DFT code, r²SCAN single point with band energies (8 atoms, 5×5×5 k-mesh, bands at 4 k-points): 6 s on 4 vCPUs (AMD EPYC).", "Our DFT code, r²SCAN DFPT Γ-point phonons, permittivity and Born charges with their ground state (8 atoms, 75 k-points, further k-points of its own for the field's response): 23 s on 16 vCPUs (AMD EPYC).", "pydefect, finite-size charge corrections, 18 runs: 2 to 4 s each on 4 vCPUs (AMD EPYC), summing to 45 s.", "Its runs, timed or not, include those on the perfect crystal, and any on an element, but not those behind its hull of competing phases."]}}